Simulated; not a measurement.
{"formula": "Fe4N", "space_group": "Pm-3m", "property": "relaxed structure and ground state", "method": {"name": "PBEsol", "program": "VASP 6.6.1", "in_general": "The crystal is relaxed with density functional theory in VASP, a plane-wave PAW code, using PBEsol, a GGA functional, with spin. DFT starts from a learned potential's guess (PET-MAD or PET-OMat) where that lies near the starting structure, and from the starting structure too where the guess goes far. A few collinear magnetic orders are tried wherever a moment survives, and the relaxation keeps the starting symmetry unless such an order lowers it. All this is at 0 K, for perfectly ordered crystals, without zero-point energy, spin–orbit coupling, a Hubbard U or long-range dispersion forces. VASP gives the energies, forces and stresses, and our own optimiser moves the atoms and the cell, with the stress corrected for the finite cutoff.", "caveats": ["This is the accepted structure, with N in an octahedron of Fe. It has also been described in P-43m."]}, "structure": {"cell": {"a": 3.685}, "sites": [["Fe", "1a", 0, 0, 0], ["Fe", "3c", 0, 0.5, 0.5], ["N", "1b", 0.5, 0.5, 0.5]], "relaxed_in": "PBEsol", "starting_structure": "a calculated one from the Alexandria database", "before_relaxation": {"space_group": "Pm-3m", "cell": {"a": 3.793}, "sites": [["Fe", "1a", 0, 0, 0], ["Fe", "3c", 0, 0.5, 0.5], ["N", "1b", 0.5, 0.5, 0.5]]}}, "values": {"volume_Å3_per_atom": 10.01, "density_g_per_cm3": 7.88, "formation_energy_eV_per_atom": -0.074, "band_gap_eV": 0.0, "magnetic_order": "antiferromagnetic", "net_spin_moment_μB_per_formula_unit": 0.0, "largest_atomic_spin_moment_μB": 2.88}, "notes_on_the_results": {"notes": ["Relaxed Fe₄N: space group Pm-3m, 5 atoms in the primitive cell, 10.01 Å³ per atom, 7.88 g/cm³", "Neighbours: Fe1 has 12 Fe at 2.61 Å [cuboctahedron]. Fe2 has 2 N at 1.84 Å (180° apart) and 12 Fe at 2.61 Å. N has 6 Fe at 1.84 Å [NFe₆ octahedron].", "Formation energy: −0.074 eV per atom, from hcp Fe (space group P6_3/mmc, antiferromagnetic in PBEsol, unlike the real metal; PBEsol puts this form 36 meV per atom lower than bcc Fe) and N₂ molecules.", "Magnetism: undecided, since the lowest states are too close to rank with confidence. One has a net moment of 7.3 μB per formula unit, and the results here are for another, which is antiferromagnetic, with no net moment. Spins are opposed in 1/3 of the Fe1–Fe2 pairs at 2.61 Å and in 2/3 of the Fe2–Fe2 pairs at 2.61 Å. The pairs that N bridges at over 140° are Fe–N–Fe at 3.69 Å (180°), 1/3 opposed. The moments within atomic spheres, whose radii are about 0.4 of each atom's shortest bond and so grow with it, are Fe1 ±2.88; Fe2 ±1.73 and ±1.22 μB.", "This is the lowest state found from 16 collinear starts. On the structure relaxed from parallel spins, rougher runs with fewer k-points give the states these energies in meV per Fe, by the share of pairs that are opposed: parallel, 0; this order (1/3 of Fe1–Fe2 at 2.61 Å, 2/3 of Fe2–Fe2 at 2.61 Å and 1/3 of bridged Fe2–Fe2 at 3.69 Å), +11.0; 1/4 of Fe1–Fe2 at 2.61 Å, 1/4 of Fe2–Fe2 at 2.61 Å and half of bridged Fe2–Fe2 at 3.69 Å, +31; half of Fe1–Fe2 at 2.61 Å, half of Fe2–Fe2 at 2.61 Å and all of bridged Fe2–Fe2 at 3.69 Å (0.7 to 3.0 μB on Fe), +121. With each relaxed and with the full k-points, this state lies 0.8 meV per Fe below parallel spins. The list leaves out further states, from +33 up.", "This order strains the crystal by up to 1.1% and shifts atoms by up to 0.07 Å, which is averaged out in the structure above. Before that averaging, 2/3 of Fe2 has 2 N at 1.83 Å and 1/3 has 2 N at 1.86 Å.", "Band gap (PBEsol): none, so it is a metal. The density of states at the Fermi level, averaged over about 0.1 eV, is 0.50 per eV per atom."]}, "run_times": {"this_calculation": ["The learned potential PET-OMat, first guess at the structure, which DFT may not use (5 atoms): 9 s on 4 vCPUs (AMD EPYC).", "VASP, PBEsol single point, 25 runs: from 18 s (5 atoms, 500 k-points, spin-polarised, light settings) to 11 min (10 atoms, 216 k-points, spin-polarised, light settings) on 16 vCPUs, summing to 59 min.", "VASP, PBEsol single point (20 atoms, 108 k-points, spin-polarised, light settings): 4.7 min on 32 vCPUs (AMD EPYC).", "The learned potential PET-OMat, finite-difference Hessian to precondition DFT's relaxation, 5 runs: from 9 s to 10 s (both of those: 5 atoms) on 4 vCPUs (AMD EPYC), summing to 48 s.", "VASP, PBEsol relaxation, 5 runs: from 63 s (5 atoms, 500 k-points, 4 steps) to 14 min (10 atoms, 192 k-points, spin-polarised, 6 steps) on 16 vCPUs, summing to 20 min.", "VASP, PBEsol single point with band energies (10 atoms, 512 k-points, bands at 121 k-points, spin-polarised): 5.2 min on 16 vCPUs (AMD EPYC).", "Together these used 25 vCPU-hours."]}}